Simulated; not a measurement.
{"formula": "Rb4AsH", "space_group": "C2/c", "property": "effective masses", "method": {"name": "r²SCAN+rVV10 without spin–orbit coupling or phonons, as the bare bands' conductivity masses, averaged over each edge's carriers at 300 K", "program": "The DFT code and BoltzTraP2 26.3.1", "known_error": "We have no test on bands as narrow as its holes', whose masses depend strongly on the functional, and whose real carriers often hop as small polarons, while in our tests the electrons' masses of 12 semiconductors were 8% off HSE06's."}, "notes": ["A carrier's mass is the harmonic mean over directions.", "The distance to the next band is the least at one k-point, among the states within 0.1 eV of the edge.", "Coordinates of k are in the reciprocal axes of the conventional cell."], "caution": "The crystal's structure or ground state is in some doubt; see the notes after the results.", "values": {"electron_mass_mₑ": 0.74, "electron_masses_by_direction_mₑ": {"at 5° from c": 0.41, "along b": 0.79, "at 5° from the normal to the bc plane": 2.8}, "electron_density_of_states_mass_mₑ": 1.1, "effective_density_of_conduction_states_at_300_K_per_cm3": 3e+19, "conduction_bottom_at": "Γ", "distance_to_the_next_conduction_band_eV": 0.71, "hole_mass_mₑ": 3.6, "hole_masses_by_direction_mₑ": {"along b": 2.2, "at 11° from the normal to the ab plane": 3.9, "at 11° from a": 7.5}, "hole_density_of_states_mass_mₑ": 7.1, "effective_density_of_valence_states_at_300_K_per_cm3": 4.8e+20, "valence_top_at": "near k = (0, 0.83, 0)", "distance_to_the_next_valence_band_eV": 0.0}, "structure": {"cell": {"a": 10.12, "b": 16.571, "c": 7.52, "beta": 127.76}, "sites": [["Rb", "8f", 0.1381, 0.2063, 0.1258], ["Rb", "8f", 0.237, 0.4739, 0.2605], ["As", "4e", 0, 0.6323, 0.25], ["H", "4e", 0, 0.0732, 0.25]], "relaxed_in": "r²SCAN+rVV10", "starting_structure": "a calculated one from the Alexandria database"}, "ground_state": {"method": "r²SCAN+rVV10", "program": "dft", "energy_above_hull_meV_per_atom": 56, "magnetic_order": "none"}, "notes_on_the_results": {"notes": ["The remaining notes are on the crystal's structure and ground state.", "At its size, the gap in r²SCAN+rVV10 is typically 20 to 40% too narrow, by our tests, and can be under half the real one."]}, "run_times": {"this_property": ["r²SCAN+rVV10 single point with band energies, 5 runs (12 atoms, 54 k-points): from 9 s (bands at 39 k-points) to 25 s (bands at 320 k-points) on 16 vCPUs (Intel Xeon), summing to 93 s.", "r²SCAN+rVV10 single point with band energies (12 atoms, 54 k-points, bands at 1 k-point): 21 s on 4 vCPUs (Intel Xeon).", "BoltzTraP2, band interpolation and Boltzmann transport (12 atoms, 6 bands, 536 irreducible k-points): 3 s on 4 vCPUs (AMD EPYC).", "Together these used 26 vCPU-minutes."]}}